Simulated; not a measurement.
{"formula": "BaTaRuAs2", "space_group": "I-4m2", "property": "Mössbauer parameters", "of": {"nucleus": "99Ru"}, "method": {"name": "r²SCAN", "program": "dft", "known_error": "In our tests its isomer shifts missed 11 measured ones by 0.06 mm/s on average, of a range of 1.9."}, "notes": ["The parameters are for atoms at rest. Velocities are for the γ ray of 89.4 keV. The coupling is eQVzz, for the excited level's tabulated quadrupole moment Q of +231 mb (Stone, IAEA, INDC(NDS)-0833, 2021).", "The isomer shift is against Ru metal, from the density at the nucleus by a straight line that is fitted to the measured shifts of 11 sites. Four of those are complex ions, which we calculated in salts of our own choice. We haven't compared this nucleus's calculated couplings with measured ones.", "Spin–orbit coupling is left out, which can move the gradients at and beside Ta. In our tests it moved some heavy elements' by next to nothing, and Bi's in Bi₂Se₃ by over half."], "values": {"sites": {"Ru": {"isomer_shift_mm_per_s": -0.49, "quadrupole_coupling_mm_per_s": 0.74, "Vzz_1e21_V_per_m2": 9.52, "asymmetry": 0, "Vzz_axis": "along c"}}}, "structure": {"cell": {"a": 3.974, "c": 14.176}, "sites": [["Ba", "2a", 0, 0, 0], ["Ta", "2c", 0, 0.5, 0.25], ["Ru", "2d", 0, 0.5, 0.75], ["As", "4e", 0, 0, 0.3648]], "relaxed_in": "r²SCAN", "starting_structure": "a calculated one from the Alexandria database"}, "ground_state": {"method": "r²SCAN", "program": "dft", "energy_above_hull_meV_per_atom": 69, "magnetic_order": "none"}, "notes_on_the_results": {"notes": ["By Löwdin's projections, Ru's d orbitals hold 7.41 electrons, and dxy + dx²−y² − (dxz + dyz)/2 − dz² is +0.07, with z along the axis of Vzz. These counts move charge from anions to cations, so they compare only between sites with like neighbours, and to about 0.03 electron. A positive imbalance makes Vzz more positive, but uneven p orbitals, which aren't counted, often outweigh it."]}, "run_times": {"this_property": ["r²SCAN single point with electric field gradients (5 atoms, 3,888 k-points): 17 s on 16 vCPUs (AMD EPYC).", "r²SCAN single point with electric field gradients (5 atoms, 1,728 k-points): 25 s on 4 vCPUs (AMD EPYC).", "r²SCAN single point (5 atoms, 800 k-points): 26 s on 4 vCPUs (AMD EPYC).", "Together these used 7.9 vCPU-minutes."]}}